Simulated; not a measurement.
{"reaction": "Zr(OH)(OMe)3 → Zr(OH)(OMe)2 + OMe", "what": "Loss of OMe from hydroxotrimethoxozirconium as a radical, in the gas", "ligands": {"OH": "hydroxo", "OMe": "methoxo"}, "about": "Each species is calculated as one uncharged molecule in vacuum, in its lowest form found, whatever its form in a real solid, liquid or vapour. Molecules are chosen to fill series, and some have never been made.", "series": ["Loss of OMe from M(OH)(OMe)3 as a radical, in the gas", "Loss of X from Zr(OH)X3 as a radical, in the gas", "Loss of OMe from Zr(OMe)3Z as a radical, in the gas"], "method": {"program": "The DFT code, in Gaussian basis sets, with all electrons and scalar relativity (X2C).", "structures": "Shapes, conformers and spins were searched with the learned potential OrbMol-v2. The lowest few of each spin were then relaxed in PBE0-D3(BJ), which also gave the harmonic vibrations. That used x2c-TZVPPall on C and H, and the energies' basis on other atoms.", "energies": "Single points on those structures, each with a search for lower electronic states, in x2c-TZVPPall (quadruple zeta from K on) with added diffuse functions, and with no counterpoise correction. Open shells are unrestricted, and so is a singlet where that lowers it. Each species has the spin that is lowest in ωB97M-V, which is the main method. ωB97M(2) is a double hybrid. Its second-order term can fail badly for a partly filled d shell, above all in the first row.", "CCSD(T)": "On restricted Hartree–Fock orbitals, in x2c-TZVPPall, plus MP2's change on going to x2c-QZVPPall with added diffuse functions. Hf to Hg instead have cc-pwCVTZ-PP and cc-pwCVQZ-PP, with core potentials. The valence is correlated, with any shells just under it, and the rest is frozen. It isn't extrapolated to a complete basis.", "thermal_terms": "An ideal gas at 1 bar, of rigid rotors with PBE0-D3(BJ)'s unscaled harmonic vibrations. The entropy of modes under about 100 cm⁻¹ is damped by Grimme's formula. Only one conformer counts, so entropies and free energies of floppy molecules are rough. All the methods share these terms, and the spin–orbit shift.", "charges_and_bond_orders": "Intrinsic charges and spin populations come from the DFT code's own form of intrinsic atomic orbitals, and bond orders are Wiberg–Mayer indices in similar orbitals.", "spin_orbit_coupling": "Its shift is that of self-consistent two-component PBE0, in a triple-zeta basis with spin–orbit core potentials on heavy atoms. A light degenerate radical has its first-order lowering instead, and a free F, Cl or Br atom has its hydride's shift plus that lowering (an atom's from the DFT code's built-in PBE atom)."}, "check_against_measurements": "This reaction counts as unchecked, as the check had too few cases like it. On 30 measured transition metals' bond enthalpies (nearly all to F, Cl or methyl, and none of them to Zr or Hf), ωB97M-V is off by a mean of 18 kJ/mol (4.8%), and passes the marks that were set beforehand.", "check_of_the_search": "Of 139 random reactions that were searched again, with 2.5 times the effort and other random starts, 0 of 263 species and 2 of 32 saddles came out over 4 kJ/mol lower. The largest fall in a barrier was 41 kJ/mol (13%). The reaction enthalpies moved by a mean of 0.1 kJ/mol (0.04%). That leaves out 1 whose repeat hadn't ended.", "products_less_reactants": {"enthalpy_at_298_K_kJ_per_mol": {"ωB97M-V": 465.2, "PBE0-D3(BJ)": 447.8, "r²SCAN-D4": 443.9, "ωB97M(2)": 468.1, "CCSD(T)": 473.1}, "agreement": "The 5 values agree on its sign. They span 29 kJ/mol, or 6% of ωB97M-V's.", "its_parts_kJ_per_mol": {"ωB97M-V electronic energy": 478.3, "spin–orbit shift": -0.8, "PBE0-D3(BJ) zero-point energy": -11.2, "heating to 298 K": -1.1}, "PBE0-D3(BJ)_entropy_at_298_K_J_per_mol_K": 155, "ωB97M-V_Gibbs_energy_at_1_bar_kJ_per_mol": {"298 K": 419, "500 K": 383, "700 K": 346}, "D3(BJ)_dispersion's_part_of_PBE0's_value_kJ_per_mol": 7.1}, "the_broken_bond_in_PBE0-D3(BJ)": {"ligand": "OMe", "distances_Å": {"Zr–O": 1.923}, "bond_order": 0.95, "relaxed_force_constant_N_per_m": 380, "ligand's_intrinsic_charge_e": -0.4, "ligand's_Bader_charge_e": -0.66, "electronic_energy_to_part_the_unrelaxed_fragments_kJ_per_mol": 494, "their_relaxation_afterwards_kJ_per_mol": {"the rest": -29, "the ligand": -5}}, "ceilings_on_the_rate": {"method": "A rough ceiling, as no path was searched: the equilibrium constant, times the rate at which the two products would rejoin if every collision of hard spheres 5 Å across did so, and at most kT/h. A barrier to rejoining, a change of spin or the need to line up makes the real rate lower, perhaps by powers of ten. It's the forward rate alone, in the high-pressure limit, so a small molecule at a reactor's pressure can be far slower, and a surface far faster. The rates aren't checked against measurements, and an error of 10 kJ/mol changes one 8-fold at 300 °C. The methods share their entropies, whose error can be tenfold too, and isn't in the spread.", "200 °C": {"log10_of_the_rate_per_s": {"ωB97M-V": -32.9, "PBE0-D3(BJ)": -31.0, "r²SCAN-D4": -30.6, "ωB97M(2)": -33.3, "CCSD(T)": -33.8}, "spread_across_methods_in_powers_of_ten": 3.2, "in_ωB97M-V": {"set_by": "the products' parting", "ΔH_kJ_per_mol": 464, "log10_of_the_prefactor_of_exp(−ΔH/RT)_per_s": 18.2}}, "300 °C": {"log10_of_the_rate_per_s": {"ωB97M-V": -23.9, "PBE0-D3(BJ)": -22.3, "r²SCAN-D4": -21.9, "ωB97M(2)": -24.1, "CCSD(T)": -24.6}, "spread_across_methods_in_powers_of_ten": 2.7, "in_ωB97M-V": {"set_by": "the products' parting", "ΔH_kJ_per_mol": 463, "log10_of_the_prefactor_of_exp(−ΔH/RT)_per_s": 18.3}}, "400 °C": {"log10_of_the_rate_per_s": {"ωB97M-V": -17.5, "PBE0-D3(BJ)": -16.1, "r²SCAN-D4": -15.8, "ωB97M(2)": -17.7, "CCSD(T)": -18.1}, "spread_across_methods_in_powers_of_ten": 2.3, "in_ωB97M-V": {"set_by": "the products' parting", "ΔH_kJ_per_mol": 461, "log10_of_the_prefactor_of_exp(−ΔH/RT)_per_s": 18.3}}}, "species": [{"species": "Zr(OH)(OMe)3", "name": "hydroxotrimethoxozirconium", "formula": "C3H10O4Zr", "spin": "singlet", "starts_relaxed": {"by the learned potential": 32, "by DFT, until clearly higher": 1}, "in_PBE0-D3(BJ)": {"bonds_to_the_centre": [{"ligand": "OH", "count": 1, "distances_Å": {"Zr–O": 1.933}, "bond_order": 0.95, "relaxed_force_constant_N_per_m": 285, "ligand's_intrinsic_charge_e": -0.44}, {"ligand": "OMe", "count": 3, "distances_Å": {"Zr–O": 1.922}, "bond_order": 0.96, "relaxed_force_constant_N_per_m": 379, "ligand's_intrinsic_charge_e": -0.4}], "angles_degrees": {"O–Zr–O": [109, 110]}, "centre's_charge_e": {"intrinsic": 1.63, "Bader": 2.67}, "dipole_moment_D": 0.17, "highest_filled_level_eV": -7.56, "orbital_gap_eV": 7.26, "zero_point_energy_kJ_per_mol": 355.4, "entropy_at_298_K_J_per_mol_K": 518, "strongest_harmonic_infrared_bands_[cm⁻¹,km/mol]": [[523, 290], [681, 234], [1214, 1438], [3003, 367], [3069, 238]], "atoms_Å": "Zr 0.000 0.000 0.000; O -0.600 0.401 -1.793; H -0.976 0.635 -2.633; C -1.207 -2.929 0.950; O -0.699 -1.703 0.552; H -1.885 -2.811 1.802; H -1.764 -3.402 0.134; H -0.400 -3.607 1.248; C 3.306 -0.100 0.062; O 1.922 -0.058 0.039; H 3.659 -1.041 0.498; H 3.711 0.725 0.658; H 3.714 -0.020 -0.951; C -1.051 2.319 2.110; O -0.618 1.355 1.215; H -1.636 3.090 1.597; H -1.682 1.875 2.887; H -0.201 2.806 2.600"}}, {"species": "Zr(OH)(OMe)2", "name": "hydroxodimethoxozirconium", "formula": "C2H7O3Zr", "spin": "doublet", "⟨S²⟩_in_ωB97M-V": 0.751, "starts_relaxed": {"by the learned potential": 32, "by DFT, until clearly higher": 1}, "in_PBE0-D3(BJ)": {"bonds_to_the_centre": [{"ligand": "OH", "count": 1, "distances_Å": {"Zr–O": 1.93}, "bond_order": 0.98, "relaxed_force_constant_N_per_m": 375, "ligand's_intrinsic_charge_e": -0.43}, {"ligand": "OMe", "count": 2, "distances_Å": {"Zr–O": 1.918}, "bond_order": 1.0, "relaxed_force_constant_N_per_m": 382, "ligand's_intrinsic_charge_e": -0.39}], "angles_degrees": {"O–Zr–O": [119, 120, 121]}, "centre's_charge_e": {"intrinsic": 1.2, "Bader": 2.06}, "centre's_intrinsic_spin_population": 1.04, "dipole_moment_D": 0.13, "highest_filled_level_eV": -4.41, "orbital_gap_eV": 3.23, "zero_point_energy_kJ_per_mol": 248.7, "entropy_at_298_K_J_per_mol_K": 440, "strongest_harmonic_infrared_bands_[cm⁻¹,km/mol]": [[682, 205], [1206, 717], [1235, 200], [3010, 223], [4021, 203]], "atoms_Å": "Zr 0.000 0.000 0.000; O 1.057 -1.022 -1.250; H 1.573 -1.510 -1.882; C -1.180 2.982 -0.804; O -0.671 1.733 -0.479; H -1.404 3.044 -1.874; H -0.456 3.766 -0.561; H -2.101 3.183 -0.248; C -0.711 -1.224 2.988; O -0.412 -0.709 1.734; H -0.211 -2.185 3.146; H -1.790 -1.377 3.093; H -0.387 -0.535 3.774"}}, {"species": "OMe", "name": "methoxyl radical", "formula": "CH3O", "smiles": "C[O]", "spin": "doublet", "⟨S²⟩_in_ωB97M-V": 0.754}], "run_times": ["search over shapes, conformers and spins, with the learned potential OrbMol-v2, 3 runs (5 to 18 atoms): 16 to 118 s each on 4 vCPUs (AMD EPYC).", "PBE0-D3(BJ) relaxations and vibrations, in the DFT code, 2 runs (13 to 18 atoms): 187 to 193 s each on 8 vCPUs (AMD EPYC).", "single points in four functionals, with PBE0's charges and bond orders, in the DFT code, 2 runs (13 to 18 atoms): 103 to 168 s each on 8 vCPUs (AMD EPYC).", "PBE0-D3(BJ) relaxations and vibrations, in the DFT code (5 atoms): 26 s on 4 vCPUs (AMD EPYC).", "single points in four functionals, with PBE0's charges and bond orders, in the DFT code (5 atoms): 17 s on 4 vCPUs (AMD EPYC).", "PBE0 single points without and with spin–orbit coupling, in the DFT code (18 atoms): 14 s on 8 vCPUs (AMD EPYC).", "CCSD(T) in a triple-zeta basis, and MP2 in a quadruple-zeta one, in the DFT code, 2 runs (13 to 18 atoms): 525 to 526 s each on 16 vCPUs (AMD EPYC).", "PBE0 single points without and with spin–orbit coupling, in the DFT code, 2 runs (5 to 13 atoms): 7 to 99 s each on 4 vCPUs (AMD EPYC).", "CCSD(T) in a triple-zeta basis, and MP2 in a quadruple-zeta one, in the DFT code (5 atoms): 16 s on 4 vCPUs (AMD EPYC).", "PBE0-D3(BJ) single points of the two unrelaxed fragments, in the DFT code (13 atoms): 20 s on 4 vCPUs (AMD EPYC)."]}